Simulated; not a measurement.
{"formula": "C19H38O7", "space_group": "P1", "property": "electric field gradients and quadrupole couplings", "method": {"name": "r²SCAN+rVV10", "program": "dft", "known_error": "In our tests on 74 crystals, 83 quadrupole couplings of various elements lay typically 10% from the measured ones, and within 25% four times in five, though small ones can be far off."}, "notes": ["The gradients are for atoms at rest. Vzz is the tensor's principal value of largest size. A coupling is the size of eQVzz/h, for the isotope's tabulated quadrupole moment Q (Stone, IAEA, INDC(NDS)-0833, 2021). A site's number counts its element's sites in the structure's order.", "Our tests had no ²H. Where water or a CH₃, NH₃ or NH₄ group turns, a measured coupling is an average, and can be far smaller.", "The remaining notes are on the crystal's structure and ground state.", "In a crystal of molecules, the gap in r²SCAN+rVV10 was typically 35 to 45% narrower than by G₀W₀ in our tests."], "caution": "Some of these results are doubtful; see the notes after them.", "values": {"sites": {"C1": {"Vzz_1e21_V_per_m2": 3.75, "asymmetry": 0.16}, "C2": {"Vzz_1e21_V_per_m2": -0.199, "asymmetry": 0.27}, "C3": {"Vzz_1e21_V_per_m2": 0.71, "asymmetry": 0.62}, "C4": {"Vzz_1e21_V_per_m2": 0.61, "asymmetry": 0.72}, "C5": {"Vzz_1e21_V_per_m2": -0.38, "asymmetry": 0.43}, "C6": {"Vzz_1e21_V_per_m2": -0.5, "asymmetry": 0.7}, "C7": {"Vzz_1e21_V_per_m2": 3.38, "asymmetry": 0.23}, "C8": {"Vzz_1e21_V_per_m2": -0.38, "asymmetry": 0.12}, "C9": {"Vzz_1e21_V_per_m2": -0.43, "asymmetry": 0.93}, "C10": {"Vzz_1e21_V_per_m2": -0.79, "asymmetry": 0.85}, "C11": {"Vzz_1e21_V_per_m2": 4.05, "asymmetry": 0.08}, "C12": {"Vzz_1e21_V_per_m2": -0.33, "asymmetry": 0.73}, "C13": {"Vzz_1e21_V_per_m2": -0.43, "asymmetry": 0.78}, "C14": {"Vzz_1e21_V_per_m2": -0.79, "asymmetry": 0.3}, "C15": {"Vzz_1e21_V_per_m2": 4.22, "asymmetry": 0.14}, "C16": {"Vzz_1e21_V_per_m2": 0.45, "asymmetry": 0.27}, "C17": {"Vzz_1e21_V_per_m2": 0.31, "asymmetry": 0.2}, "C18": {"Vzz_1e21_V_per_m2": -0.62, "asymmetry": 0.91}, "C19": {"Vzz_1e21_V_per_m2": 0.4, "asymmetry": 0.34}, "H1": {"Vzz_1e21_V_per_m2": 2.85, "asymmetry": 0.02, "isotope": "2H", "quadrupole_coupling_size_MHz": 0.197, "highest_NQR_line_MHz": 0.149}, "H2": {"Vzz_1e21_V_per_m2": 2.83, "asymmetry": 0.02, "isotope": "2H", "quadrupole_coupling_size_MHz": 0.196, "highest_NQR_line_MHz": 0.148}, "H3": {"Vzz_1e21_V_per_m2": 2.83, "asymmetry": 0.01, "isotope": "2H", "quadrupole_coupling_size_MHz": 0.195, "highest_NQR_line_MHz": 0.147}, "H4": {"Vzz_1e21_V_per_m2": 2.8, "asymmetry": 0.02, "isotope": "2H", "quadrupole_coupling_size_MHz": 0.193, "highest_NQR_line_MHz": 0.146}, "H5": {"Vzz_1e21_V_per_m2": 2.69, "asymmetry": 0.01, "isotope": "2H", "quadrupole_coupling_size_MHz": 0.186, "highest_NQR_line_MHz": 0.14}, "H6": {"Vzz_1e21_V_per_m2": 2.68, "asymmetry": 0.03, "isotope": "2H", "quadrupole_coupling_size_MHz": 0.185, "highest_NQR_line_MHz": 0.14}, "H7": {"Vzz_1e21_V_per_m2": 2.89, "asymmetry": 0.03, "isotope": "2H", "quadrupole_coupling_size_MHz": 0.2, "highest_NQR_line_MHz": 0.151}, "H8": {"Vzz_1e21_V_per_m2": 2.75, "asymmetry": 0.01, "isotope": "2H", "quadrupole_coupling_size_MHz": 0.19, "highest_NQR_line_MHz": 0.143}, "H9": {"Vzz_1e21_V_per_m2": 2.88, "asymmetry": 0.03, "isotope": "2H", "quadrupole_coupling_size_MHz": 0.199, "highest_NQR_line_MHz": 0.151}, "H10": {"Vzz_1e21_V_per_m2": 3.5, "asymmetry": 0.15, "isotope": "2H", "quadrupole_coupling_size_MHz": 0.242, "highest_NQR_line_MHz": 0.19}, "H11": {"Vzz_1e21_V_per_m2": 2.71, "asymmetry": 0.02, "isotope": "2H", "quadrupole_coupling_size_MHz": 0.187, "highest_NQR_line_MHz": 0.141}, "H12": {"Vzz_1e21_V_per_m2": 2.81, "asymmetry": 0.03, "isotope": "2H", "quadrupole_coupling_size_MHz": 0.194, "highest_NQR_line_MHz": 0.147}, "H13": {"Vzz_1e21_V_per_m2": 2.53, "asymmetry": 0.05, "isotope": "2H", "quadrupole_coupling_size_MHz": 0.175, "highest_NQR_line_MHz": 0.133}, "H14": {"Vzz_1e21_V_per_m2": 3.46, "asymmetry": 0.13, "isotope": "2H", "quadrupole_coupling_size_MHz": 0.239, "highest_NQR_line_MHz": 0.187}, "H15": {"Vzz_1e21_V_per_m2": 3.76, "asymmetry": 0.14, "isotope": "2H", "quadrupole_coupling_size_MHz": 0.26, "highest_NQR_line_MHz": 0.204}, "H16": {"Vzz_1e21_V_per_m2": 2.72, "asymmetry": 0.02, "isotope": "2H", "quadrupole_coupling_size_MHz": 0.188, "highest_NQR_line_MHz": 0.142}, "H17": {"Vzz_1e21_V_per_m2": 3.37, "asymmetry": 0.13, "isotope": "2H", "quadrupole_coupling_size_MHz": 0.233, "highest_NQR_line_MHz": 0.182}, "H18": {"Vzz_1e21_V_per_m2": 3.86, "asymmetry": 0.13, "isotope": "2H", "quadrupole_coupling_size_MHz": 0.267, "highest_NQR_line_MHz": 0.209}, "H19": {"Vzz_1e21_V_per_m2": 2.72, "asymmetry": 0.02, "isotope": "2H", "quadrupole_coupling_size_MHz": 0.188, "highest_NQR_line_MHz": 0.142}, "H20": {"Vzz_1e21_V_per_m2": 2.87, "asymmetry": 0.13, "isotope": "2H", "quadrupole_coupling_size_MHz": 0.199, "highest_NQR_line_MHz": 0.155}, "H21": {"Vzz_1e21_V_per_m2": 2.6, "asymmetry": 0.07, "isotope": "2H", "quadrupole_coupling_size_MHz": 0.18, "highest_NQR_line_MHz": 0.138}, "H22": {"Vzz_1e21_V_per_m2": 2.8, "asymmetry": 0.02, "isotope": "2H", "quadrupole_coupling_size_MHz": 0.194, "highest_NQR_line_MHz": 0.146}, "H23": {"Vzz_1e21_V_per_m2": 2.79, "asymmetry": 0.03, "isotope": "2H", "quadrupole_coupling_size_MHz": 0.193, "highest_NQR_line_MHz": 0.146}, "H24": {"Vzz_1e21_V_per_m2": 2.73, "asymmetry": 0.02, "isotope": "2H", "quadrupole_coupling_size_MHz": 0.189, "highest_NQR_line_MHz": 0.142}, "H25": {"Vzz_1e21_V_per_m2": 2.72, "asymmetry": 0.02, "isotope": "2H", "quadrupole_coupling_size_MHz": 0.188, "highest_NQR_line_MHz": 0.142}, "H26": {"Vzz_1e21_V_per_m2": 2.63, "asymmetry": 0.01, "isotope": "2H", "quadrupole_coupling_size_MHz": 0.181, "highest_NQR_line_MHz": 0.136}, "H27": {"Vzz_1e21_V_per_m2": 2.51, "asymmetry": 0.02, "isotope": "2H", "quadrupole_coupling_size_MHz": 0.174, "highest_NQR_line_MHz": 0.131}, "H28": {"Vzz_1e21_V_per_m2": 2.61, "asymmetry": 0.06, "isotope": "2H", "quadrupole_coupling_size_MHz": 0.18, "highest_NQR_line_MHz": 0.138}, "H29": {"Vzz_1e21_V_per_m2": 3.62, "asymmetry": 0.1, "isotope": "2H", "quadrupole_coupling_size_MHz": 0.25, "highest_NQR_line_MHz": 0.194}, "H30": {"Vzz_1e21_V_per_m2": 2.76, "asymmetry": 0.02, "isotope": "2H", "quadrupole_coupling_size_MHz": 0.191, "highest_NQR_line_MHz": 0.144}, "H31": {"Vzz_1e21_V_per_m2": 2.78, "asymmetry": 0.02, "isotope": "2H", "quadrupole_coupling_size_MHz": 0.192, "highest_NQR_line_MHz": 0.145}, "H32": {"Vzz_1e21_V_per_m2": 3.48, "asymmetry": 0.16, "isotope": "2H", "quadrupole_coupling_size_MHz": 0.241, "highest_NQR_line_MHz": 0.19}, "H33": {"Vzz_1e21_V_per_m2": 2.71, "asymmetry": 0.01, "isotope": "2H", "quadrupole_coupling_size_MHz": 0.188, "highest_NQR_line_MHz": 0.141}, "H34": {"Vzz_1e21_V_per_m2": 3.09, "asymmetry": 0.15, "isotope": "2H", "quadrupole_coupling_size_MHz": 0.213, "highest_NQR_line_MHz": 0.168}, "H35": {"Vzz_1e21_V_per_m2": 2.79, "asymmetry": 0.02, "isotope": "2H", "quadrupole_coupling_size_MHz": 0.193, "highest_NQR_line_MHz": 0.146}, "H36": {"Vzz_1e21_V_per_m2": 3.51, "asymmetry": 0.1, "isotope": "2H", "quadrupole_coupling_size_MHz": 0.243, "highest_NQR_line_MHz": 0.188}, "H37": {"Vzz_1e21_V_per_m2": 2.72, "asymmetry": 0.03, "isotope": "2H", "quadrupole_coupling_size_MHz": 0.188, "highest_NQR_line_MHz": 0.142}, "H38": {"Vzz_1e21_V_per_m2": 2.79, "asymmetry": 0.02, "isotope": "2H", "quadrupole_coupling_size_MHz": 0.193, "highest_NQR_line_MHz": 0.146}, "O1": {"Vzz_1e21_V_per_m2": -14.6, "asymmetry": 0.74, "Vzz_axis": "at 90° to the line to its nearest atom, an H", "isotope": "17O", "quadrupole_coupling_size_MHz": 9.06, "highest_NQR_line_MHz": 2.5}, "O2": {"Vzz_1e21_V_per_m2": -16.8, "asymmetry": 0.94, "Vzz_axis": "at 90° to the line to its nearest atom, an H", "isotope": "17O", "quadrupole_coupling_size_MHz": 10.4, "highest_NQR_line_MHz": 2.77}, "O3": {"Vzz_1e21_V_per_m2": -13.5, "asymmetry": 0.73, "Vzz_axis": "at 90° to the line to its nearest atom, an H", "isotope": "17O", "quadrupole_coupling_size_MHz": 8.38, "highest_NQR_line_MHz": 2.32}, "O4": {"Vzz_1e21_V_per_m2": 14.0, "asymmetry": 0.96, "Vzz_axis": "at 47° to the line to its nearest atom, an H", "isotope": "17O", "quadrupole_coupling_size_MHz": 8.68, "highest_NQR_line_MHz": 2.31}, "O5": {"Vzz_1e21_V_per_m2": -16.9, "asymmetry": 0.88, "Vzz_axis": "at 89° to the line to its nearest atom, an H", "isotope": "17O", "quadrupole_coupling_size_MHz": 10.5, "highest_NQR_line_MHz": 2.82}, "O6": {"Vzz_1e21_V_per_m2": -12.8, "asymmetry": 0.93, "Vzz_axis": "at 90° to the line to its nearest atom, an H", "isotope": "17O", "quadrupole_coupling_size_MHz": 7.9, "highest_NQR_line_MHz": 2.11}, "O7": {"Vzz_1e21_V_per_m2": 14.0, "asymmetry": 0.96, "Vzz_axis": "at 51° to the line to its nearest atom, an H", "isotope": "17O", "quadrupole_coupling_size_MHz": 8.69, "highest_NQR_line_MHz": 2.31}}}, "structure": {"cell": {"a": 5.649, "b": 7.119, "c": 12.615, "alpha": 74.35, "beta": 82.54, "gamma": 69.3}, "sites": [["C", "1a", 0, 0, 0], ["C", "1a", 0.0045, 0.9961, 0.7662], ["C", "1a", 0.0505, 0.7882, 0.6156], ["C", "1a", 0.0966, 0.3104, 0.8691], ["C", "1a", 0.0941, 0.0331, 0.0998], ["C", "1a", 0.1019, 0.7981, 0.8558], ["C", "1a", 0.2032, 0.8293, 0.9528], ["C", "1a", 0.5781, 0.3105, 0.6311], ["C", "1a", 0.6844, 0.3586, 0.7228], ["C", "1a", 0.6803, 0.3539, 0.9697], ["C", "1a", 0.6804, 0.0414, 0.5139], ["C", "1a", 0.7646, 0.3865, 0.0719], ["C", "1a", 0.7794, 0.1452, 0.5822], ["C", "1a", 0.7986, 0.1646, 0.8144], ["C", "1a", 0.8816, 0.1824, 0.1538], ["C", "1a", 0.89, 0.9538, 0.6762], ["C", "1a", 0.8957, 0.2072, 0.9124], ["C", "1a", 0.8915, 0.8325, 0.5152], ["C", "1a", 0.9779, 0.2328, 0.5137], ["H", "1a", 0.0059, 0.4634, 0.8172], ["H", "1a", 0.0798, 0.2804, 0.5635], ["H", "1a", 0.0867, 0.6311, 0.6662], ["H", "1a", 0.1177, 0.1221, 0.4722], ["H", "1a", 0.1638, 0.0501, 0.7305], ["H", "1a", 0.1646, 0.8828, 0.1588], ["H", "1a", 0.1836, 0.3335, 0.9344], ["H", "1a", 0.2357, 0.8057, 0.5894], ["H", "1a", 0.2481, 0.2217, 0.8218], ["H", "1a", 0.1685, 0.5822, 0.3174], ["H", "1a", 0.2531, 0.0918, 0.0763], ["H", "1a", 0.2516, 0.6809, 0.8221], ["H", "1a", 0.2409, 0.6862, 0.0194], ["H", "1a", 0.2875, 0.0112, 0.2867], ["H", "1a", 0.3604, 0.6625, 0.3562], ["H", "1a", 0.4206, 0.2537, 0.6655], ["H", "1a", 0.5083, 0.9874, 0.3546], ["H", "1a", 0.5185, 0.8804, 0.9749], ["H", "1a", 0.5001, 0.4521, 0.5671], ["H", "1a", 0.502, 0.2929, 0.3957], ["H", "1a", 0.5071, 0.0169, 0.5557], ["H", "1a", 0.5323, 0.4735, 0.7572], ["H", "1a", 0.5253, 0.291, 0.9936], ["H", "1a", 0.6077, 0.5044, 0.9123], ["H", "1a", 0.6025, 0.4844, 0.1122], ["H", "1a", 0.6466, 0.1009, 0.8477], ["H", "1a", 0.7275, 0.9062, 0.7163], ["H", "1a", 0.7352, 0.1122, 0.187], ["H", "1a", 0.7207, 0.7101, 0.2716], ["H", "1a", 0.827, 0.4315, 0.6868], ["H", "1a", 0.8129, 0.7104, 0.52], ["H", "1a", 0.841, 0.8137, 0.1052], ["H", "1a", 0.9029, 0.468, 0.0488], ["H", "1a", 0.8654, 0.1886, 0.3097], ["H", "1a", 0.8856, 0.37, 0.45], ["H", "1a", 0.8934, 0.499, 0.2421], ["H", "1a", 0.9464, 0.7375, 0.8854], ["H", "1a", 1.0041, 0.8464, 0.4381], ["O", "1a", 0.3325, 0.5385, 0.3505], ["O", "1a", 0.4326, 0.8698, 0.9159], ["O", "1a", 0.4381, 0.9067, 0.3234], ["O", "1a", 0.6248, 0.1508, 0.4018], ["O", "1a", 0.7905, 0.9234, 0.0381], ["O", "1a", 0.8876, 0.6377, 0.2429], ["O", "1a", 0.979, 0.2161, 0.2455]], "relaxed_in": "r²SCAN+rVV10", "starting_structure": "a measured one from the Crystallography Open Database"}, "ground_state": {"method": "r²SCAN+rVV10", "program": "dft", "energy_above_hull_meV_per_atom": 84, "magnetic_order": "none"}, "notes_on_the_results": {"notes": ["By Löwdin's projections, O1's p orbital along the axis of Vzz holds 1.97 electrons, and the two across it 1.57 each on average; O2's p orbital along the axis of Vzz holds 1.91 electrons, and the two across it 1.50 each on average; O5's p orbital along the axis of Vzz holds 1.92 electrons, and the two across it 1.50 each on average. These counts move charge from anions to cations, so they compare only between sites with like neighbours, and to about 0.03 electron. In our tests such counts followed large changes of a gradient, but not always those of about 10%.", "Where the asymmetry is near 1, Vzz's sign and axis say little.", "The remaining notes are on the crystal's structure and ground state.", "Its volume ends 7% smaller than in the measured structure from which it began. The calculation leaves out thermal and zero-point expansion."]}, "run_times": {"this_property": ["r²SCAN+rVV10 single point with electric field gradients (64 atoms, 100 k-points): 32 s on 16 vCPUs (AMD EPYC).", "r²SCAN+rVV10 single point (64 atoms, 100 k-points): 74 s on 16 vCPUs (Intel Xeon).", "Together these used 28 vCPU-minutes."]}}